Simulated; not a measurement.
{"formula": "LaMg3P3", "space_group": "P6_3/mmc", "property": "electric field gradients and quadrupole couplings", "method": {"name": "r²SCAN", "program": "dft", "known_error": "In our tests on 74 crystals, 83 quadrupole couplings of various elements lay typically 10% from the measured ones, and within 25% four times in five, though small ones can be far off."}, "notes": ["The gradients are for atoms at rest. Vzz is the tensor's principal value of largest size. A coupling is the size of eQVzz/h, for the isotope's tabulated quadrupole moment Q (Stone, IAEA, INDC(NDS)-0833, 2021). A site's number counts its element's sites in the structure's order.", "The remaining notes are on the crystal's structure and ground state.", "The gap in r²SCAN is typically 20 to 30% too narrow, by our tests."], "structure": {"cell": {"a": 4.254, "c": 21.065}, "sites": [["La", "2a", 0, 0, 0], ["Mg", "2c", "1/3", "2/3", 0.25], ["Mg", "4f", "1/3", "2/3", 0.6322], ["P", "2d", "1/3", "2/3", 0.75], ["P", "4f", "1/3", "2/3", 0.0834]], "relaxed_in": "r²SCAN", "starting_structure": "a calculated one, made by putting other elements into a structure from the Materials Project or the Crystallography Open Database and relaxing it with the learned potential PET-OMat"}, "values": {"sites": {"La": {"Vzz_1e21_V_per_m2": 1.81, "asymmetry": 0.0, "Vzz_axis": "along c", "isotope": "139La", "quadrupole_coupling_size_MHz": 9.01, "highest_NQR_line_MHz": 1.93}, "Mg1": {"Vzz_1e21_V_per_m2": 4.15, "asymmetry": 0.0, "isotope": "25Mg", "quadrupole_coupling_size_MHz": 20.0, "highest_NQR_line_MHz": 5.99}, "Mg2": {"Vzz_1e21_V_per_m2": -1.08, "asymmetry": 0.0, "isotope": "25Mg", "quadrupole_coupling_size_MHz": 5.2, "highest_NQR_line_MHz": 1.56}, "P1": {"Vzz_1e21_V_per_m2": 2.24, "asymmetry": 0.0}, "P2": {"Vzz_1e21_V_per_m2": -0.59, "asymmetry": 0.0}}}, "ground_state": {"method": "r²SCAN", "program": "dft", "energy_above_hull_meV_per_atom": 19, "magnetic_order": "none"}, "run_times": {"this_property": ["r²SCAN single point with electric field gradients (14 atoms, 162 k-points): 13 s on 4 vCPUs (AMD EPYC)."]}}